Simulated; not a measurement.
{"formula": "V12AlSn2Sb", "space_group": "Pmmm", "property": "a calculation that gave no result", "of": {"calculation": "magnetocrystalline anisotropy", "settings": {"functional": "r2SCAN", "self-consistent": false}}, "method": {"name": "magnetocrystalline anisotropy, for the crystal as relaxed in r²SCAN", "program": "dft"}, "caution": "The crystal's structure or ground state is in some doubt; see the notes after the results.", "structure": {"cell": {"a": 4.906, "b": 4.934, "c": 9.764}, "sites": [["V", "2i", 0.2676, 0, 0], ["V", "2j", 0.2528, 0, 0.5], ["V", "2r", 0, 0.5, 0.1205], ["V", "2r", 0, 0.5, 0.3727], ["V", "4v", 0.5, 0.2556, 0.243], ["Al", "1f", 0.5, 0.5, 0], ["Sn", "2q", 0, 0, 0.2491], ["Sb", "1h", 0.5, 0.5, 0.5]], "relaxed_in": "r²SCAN", "starting_structure": "a calculated one, made by putting other elements into a structure from the Materials Project or the Crystallography Open Database and relaxing it with the learned potential PET-OMat"}, "ground_state": {"method": "r²SCAN", "program": "dft", "energy_above_hull_meV_per_atom": 49, "magnetic_order": "antiferromagnetic"}, "notes_on_the_results": {"notes": ["The anisotropy is not settled, since the spins' response to spin–orbit coupling comes out unstable. An unstable response may be the method's fault, or the calculated collinear order may be no minimum.", "The remaining notes are on the crystal's structure and ground state.", "DFT often gives a metal weak moments that the real one lacks, so this one's may not be real.", "In its magnetic order, a distortion strains the crystal by up to 0.4% and shifts atoms by up to 0.05 Å, which is averaged out in the structure that is given."]}, "run_times": {"this_calculation": ["r²SCAN single point with force-theorem magnetic anisotropy, stopped by an error, 3 runs (16 atoms, 160 k-points, spin-polarised): 3.6 to 6.0 min each on 16 vCPUs (AMD EPYC), summing to 15 min."]}}